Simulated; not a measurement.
{"formula": "V2O5", "space_group": "C2/m", "property": "lattice thermal conductivity", "of": {"temperature_K": 300}, "method": {"name": "the phonons' Boltzmann equation with three-phonon, four-phonon and isotope scattering, and wave-like tunnelling between branches, on forces from r²SCAN", "program": "The DFT code, phono3py 4.13 and FourPhonon 1.3, with our own scripts for the force constants", "known_error": "In our test of r²SCAN near 300 K on 44 crystals that are bonded in three dimensions, it lay typically 13% above single crystals' measured values and 50% above polycrystals', and one in ten was off by a factor of 2."}, "notes": ["The conductivity is a mean over directions, for the perfect lattice as it is at 0 K, whether or not that survives to this temperature.", "The force constants were fitted to the forces in 70 randomly displaced supercells, with Born charges found by perturbation theory with r²SCAN.", "The strongest bonds set the cubic forces' share, which says little of a loosely held atom.", "The carriers' medians are weighted by the heat that each mode carries, and that of the free path needn't be the product of the other two. These medians follow whichever modes still carry the heat, so more scattering can raise them.", "The carriers' speed along a direction is only its part that way, and the figures that name no direction are of the mean.", "Branches are counted from the lowest at each wavevector.", "The phonons' mesh has 330 wavevectors, and a listed mode's share of the heat is that of all its equivalent wavevectors together. The modes nearest Γ also stand for the longer waves that the mesh misses, so their shares, and those of the lowest frequencies, depend on the mesh. The four-phonon rates are sampled at random, so the lifetime and share of a mode that is scattered mostly that way can be far off.", "Tunnelling between branches is in the conductivity, and is left out of the shares of the heat and of the medians.", "An element's sites are numbered in the order in which the structure lists them.", "Wavevectors q are in the reciprocal axes of the conventional cell.", "The remaining notes are on the crystal's structure and ground state.", "The gap in r²SCAN is typically 20 to 30% too narrow, by our tests."], "caution": "The crystal's structure or ground state is in some doubt; see the notes after the results.", "values": {"conductivity_W_per_m_K": 4.9, "conductivity_by_axis_W_per_m_K": {"a": 3.0, "b": 7.8, "c": 4.2}, "principal_conductivities_W_per_m_K": [2.6, 4.3, 7.8], "isotopically_pure_conductivity_W_per_m_K": 4.9, "conductivity_in_100_nm_grains_W_per_m_K": 3.5, "conductivity_by_axis_within_one_100_nm_grain_W_per_m_K": {"a": 1.8, "b": 6.6, "c": 2.2}, "frequency_below_which_heat_is_carried_in_100_nm_grains_cm-1": {"50%": 87, "90%": 376}, "percent_of_heat_by_the_lowest_three_branches_in_100_nm_grains": 49, "lattice_thermal_diffusivity_mm2_per_s": 2.1, "isochoric_heat_capacity_MJ_per_m3_K": 2.38, "heat_carriers": {"median_free_path_nm": 26, "median_speed_km_per_s": 2.9, "median_lifetime_ps": 7.4, "percent_of_heat_capacity_that_carries_half_the_heat": 0.91}, "heat_carriers_along_the_best_direction": {"median_speed_km_per_s": 2.7, "median_lifetime_ps": 4.1, "percent_of_heat_capacity_that_carries_half_the_heat": 1.9}, "heat_carriers_along_the_worst_direction": {"median_speed_km_per_s": 2.2, "median_lifetime_ps": 16, "percent_of_heat_capacity_that_carries_half_the_heat": 0.17}, "frequency_below_which_heat_is_carried_cm-1": {"50%": 67, "90%": 342}, "percent_of_heat_by_frequency_cm-1": {"0 to 50": 42, "50 to 100": 26, "100 to 150": 9, "150 to 200": 5, "200 to 250": 1, "250 to 300": 1, "300 to 350": 5, "350 to 400": 4, "400 to 450": 2, "over 450": 4}, "percent_of_heat_by_branch": {"1": 18, "2": 26, "3": 19, "4": 6, "5": 4, "6": 1, "7 to 63": 26}, "modes_that_carry_the_most_heat": [{"branch": 3, "at": "q = (0, 0, 1/5)", "equivalent_wavevectors": 2, "frequency_cm-1": 40, "speed_km_per_s": 5.6, "lifetime_ps": 46, "percent_of_heat": 5.0}, {"branch": 2, "at": "q = (0, 0, 1/5)", "equivalent_wavevectors": 2, "frequency_cm-1": 24, "speed_km_per_s": 3.3, "lifetime_ps": 110, "percent_of_heat": 4.2}, {"branch": 2, "at": "q = (1/3, 0, −1/5)", "equivalent_wavevectors": 2, "frequency_cm-1": 30, "speed_km_per_s": 3.5, "lifetime_ps": 75, "percent_of_heat": 3.4}, {"branch": 3, "at": "q = (1/3, 0, −1/5)", "equivalent_wavevectors": 2, "frequency_cm-1": 45, "speed_km_per_s": 5.5, "lifetime_ps": 27, "percent_of_heat": 3.1}, {"branch": 2, "at": "q = (1/3, 0, 0)", "equivalent_wavevectors": 2, "frequency_cm-1": 23, "speed_km_per_s": 2.7, "lifetime_ps": 110, "percent_of_heat": 3.1}, {"branch": 3, "at": "q = (0, 1/11, 0)", "equivalent_wavevectors": 2, "frequency_cm-1": 71, "speed_km_per_s": 7.6, "lifetime_ps": 8.2, "percent_of_heat": 2.2}, {"branch": 1, "at": "q = (0, 1/11, 0)", "equivalent_wavevectors": 2, "frequency_cm-1": 25, "speed_km_per_s": 2.7, "lifetime_ps": 61, "percent_of_heat": 2.1}, {"branch": 1, "at": "q = (1/3, 1/11, 0)", "equivalent_wavevectors": 4, "frequency_cm-1": 36, "speed_km_per_s": 3.2, "lifetime_ps": 25, "percent_of_heat": 1.9}], "heat_capacity_weighted_anharmonic_linewidth_percent_of_frequency": 2.6, "cubic_forces_at_classical_thermal_displacements_percent_of_harmonic": 15, "four_phonon_percent_of_heat_carrying_phonons_scattering": 17, "tunnelling_percent_of_conductivity": 11}, "measured": ["Measured on V2O5 (Pmmn): thermal conductivity 4.4 W/(m K) (298 K)."], "structure": {"cell": {"a": 15.451, "b": 3.565, "c": 10.154, "beta": 110.54}, "sites": [["V", "4i", 0.1171, 0, 0.1145], ["V", "4i", 0.2907, 0, 0.414], ["V", "4i", 0.3398, 0, 0.1114], ["O", "2a", 0, 0, 0], ["O", "4i", 0.1123, 0, 0.2672], ["O", "4i", 0.1825, 0, 0.9438], ["O", "4i", 0.2439, 0, 0.5744], ["O", "4i", 0.2672, 0, 0.2235], ["O", "4i", 0.3637, 0, 0.9258], ["O", "4i", 0.3978, 0, 0.4792], ["O", "4i", 0.4404, 0, 0.2202]], "relaxed_in": "r²SCAN", "starting_structure": "a calculated one from the Materials Project"}, "ground_state": {"method": "r²SCAN", "program": "dft", "energy_above_hull_meV_per_atom": 35, "magnetic_order": "none"}, "notes_on_the_results": {"notes": ["The direction of the lowest principal value lies 12° from the normal to b and c.", "The conductivity would be 23% higher without four-phonon scattering, and unchanged in the relaxation-time approximation.", "Our own correction for the longest sound waves, which phono3py's mesh samples poorly, gives 14% of the conductivity.", "The grains' walls are taken to scatter every phonon. The conductivity in grains includes 0.52 W/(m K) of tunnelling, which was calculated again with the walls' scattering added to the modes' widths. The values by axis within one grain include tunnelling.", "Tunnelling isn't calculated again for the mean values without four-phonon scattering and with one isotope of each element, but is held at 0.52 W/(m K).", "By the fitted force constants, the lowest optical mode at Γ is 80 cm⁻¹, moving the atoms mostly along b, with 63% of its kinetic energy on V (40% on V2 and 18% on V3) and 37% on O (17% on O7); and the lowest mode of the waves that double the cell, at q = (0, 0, 1/2), is 33 cm⁻¹, moving the atoms mostly along a, with 55% of its kinetic energy on V (27% on V3 and 24% on V1) and 45% on O. Under 40 cm⁻¹ the fit can be off by tens of cm⁻¹, and can hide a weak instability. A mode can be low because its atoms are heavy, so these shares needn't show which atom is held most loosely.", "A separate calculation of its harmonic spectrum, by frozen waves, found no imaginary mode at its own wavevectors.", "The remaining notes are on the crystal's structure and ground state.", "The crystal lies 35 meV per atom above another structure of this formula, one from our own calculations in space group P4/n.", "Another structure of this formula, a measured one (COD 2020756) in space group Pmmn, lies 23 meV per atom below the crystal."]}, "run_times": {"this_property": ["Drawing of randomly displaced supercells: 3 s on 4 vCPUs (AMD EPYC).", "r²SCAN single point, 74 runs: from 9 s (105 atoms, 4 k-points) to 52 s (105 atoms, 18 k-points) on 16 vCPUs, summing to 26 min.", "r²SCAN DFPT permittivity and Born charges with their ground state (21 atoms, 60 k-points, further k-points of its own for the field's response): 35 s on 16 vCPUs (AMD EPYC).", "phono3py and FourPhonon, phonon Boltzmann transport with three-phonon scattering and randomly sampled four-phonon processes, after a fit of force constants to given forces (21 atoms, 330 three-phonon q-points): 9.4 min on 16 vCPUs (AMD EPYC).", "Together these used 9.6 vCPU-hours."]}}